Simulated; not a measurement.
{"title": "A matched pair for the selective deposition of Ru: Ru(tmm)(CO)₃, with Si(nBu)(OH)₃ as the inhibitor, on TiN(100) and on Si₃N₄", "precursor": "Ru(tmm)(CO)₃ [tricarbonyl(trimethylenemethane)ruthenium]", "inhibitor": "Si(nBu)(OH)₃ [butyltrihydroxysilane]", "co-reactant": "H₂ [hydrogen]", "series": ["Selective deposition: Ru(tmm)(CO)₃ [tricarbonyl(trimethylenemethane)ruthenium], after each inhibitor, on two surfaces. The first is bare TiN(100), and the second is amorphous Si₃N₄ with 4.3 NH₂ and 4.3 NH per nm²"], "method": "Plane-wave PAW DFT, on periodic slabs. Learned potentials quenched any glass and proposed the poses and paths, and r²SCAN+rVV10 refined the lowest, so it gives the structures, bond lengths and charges. The other functionals' energies are single points on those structures, with hybrids only where the slab has a gap. A lower pose or path may exist, and only a few sorts of first reaction were searched. On a layer those were up to three sorts at what is left of the surface, and one attack on the inhibitor.", "known_errors": "Such calculations failed our test of whether they predict a measured selectivity. A kinetic rule, which we fixed beforehand, turned their energies into a call of growth on one surface, on the other, or with no selectivity. It was right for 22 of 50 published cases (44%), where always saying “no selectivity” is right for 25. Of the 25 selective cases it got 6 and had 3 backwards, and it called 9 of the other 25 selective. Where all the functionals agreed it was right for 19 of 38. On 24 further cases it got 11, as does that same guess. This tests the slabs, the energies and that rule together, and says nothing of any one energy's accuracy. The simpler comparisons of rates that are given here weren't tested themselves, and neither they nor the methods' agreement should be read as a forecast of whether or where a film grows. Each surface is one small, ideal patch, which is taken to stay as it is. A rate is that of the most reactive site that was found, however scarce, so a face with few such sites can seem as reactive as one with many. Steps, grain boundaries, dirt, later reactions, the precursor's decomposition in the gas and the growth of nuclei are left out, so a ratio of first steps' rates isn't a film's selectivity. This method's transition states missed our check against measurements: r²SCAN+rVV10 put 18 of 19, mostly of small molecules on silicon and metals, lower against the gas than experiments do, and was off by 0.38 eV on average (76% of their mean size, or 3.7 decades in a rate at 250 °C), and rev-vdW-DF2 by 0.30 eV (59%). A second check judged r²SCAN+rVV10's mean errors by pass marks that we fixed beforehand. Its measurements are mostly of small molecules, and its desorptions mostly of weakly bound ones, near 200 K. The 55 free-energy barriers to desorption from metals were 22% off, mostly too high, which passes, but is no better than guessing one value for all (rev-vdW-DF2 was 30% off, mostly too low, and misses). Without Au and Ag r²SCAN+rVV10's error is 32%, which would miss. The 31 on bare oxides and graphite were 18% off, which passes (rev-vdW-DF2 was 29% off, and misses). The 20 prefactors of desorption were 1.5 decades off, mostly too high, which only just passes, but is no better than guessing one value for all. The 16 free-energy barriers to a first reaction on metals were 26% off, mostly too low, which misses (rev-vdW-DF2 was 26% off, mostly too low, and misses). The 14 free-energy barriers to a layer's decomposition on metals were 51% off, mostly too high, which misses, and is no better than guessing one value for all (rev-vdW-DF2 was 50% off, and misses). The worst was four times too high, in a perfect layer that left its fragments no free site, and 3 more layers gave no value. The 10 chances that a precursor reacts at a collision were 4.2 decades off, too high in 8, which misses, and is no better than guessing one value for all (rev-vdW-DF2 was 4.0 decades off, too high in 8, and misses). About half of those references are our estimates from the dose that saturates a face, whereas the calculation is for its best site. The 12 chances that H₂ or CH₄ reacts at a collision with a metal were 1.6 decades off, too high in 12, which passes (rev-vdW-DF2 was 1.0 decades off, too high in 10, and passes). The 43 full layers' densities were 27% off, which misses. On metals the outcome was right for 42 of 43 molecules that react on heating, and 18 of 27 that leave whole, which misses. Another 5 of its slowest cases hadn't ended. No rate was checked for a precursor of Mo, Ru or Hf, on a native oxide, or for any precursor on a layer. The Si₃N₄ slab isn't in its lowest form. The values here count from the slab as it was prepared, unless they say otherwise.", "definitions": "Energies are electronic ones, in eV, with no zero-point term. A binding energy, a top and a reaction energy count from the surface and the molecule apart, and are negative where they lie lower. A reaction's top is its highest saddle, or what stands in for one, and its products may lie higher still. Its barrier is that top above the whole molecule's bound state, as it's given. No barrier was searched between that state and the gas or a path's start, so the desorption barrier is taken as the binding's size. A reaction's values are those of the site where its path was followed, and its product may lie lower at another. A table of the fastest reaction's rates takes each method's own fastest at each temperature. But on a layer each reaction's way in from the gas was followed too, and gives the top where it's the harder step. A layer's loss counts from the intact layer, with any co-reactant apart. It's that of one of the better-held molecules, so a weaker one may go sooner, and the last ones later. A method that has no value for it is given r²SCAN+rVV10's in the fates. Those and the uptakes are a freshly dosed layer's, before any co-reactant. A star marks what is bound to the surface, and ·H a molecule or ligand that has taken up a hydrogen.", "rates": {"about": "Rates are by transition-state theory, from each named method's energies on r²SCAN+rVV10's structures, with a value for each temperature. The spread is the range of the methods' logarithms. rev-vdW-DF2 and optB88-vdW are close kin, so their agreement shows little. Gases are ideal, with their translation, rigid rotation, symmetry number and spin. Calculated vibrations are r²SCAN+rVV10's harmonic ones, of the whole molecule and of the surface's light atoms that it engages. A small imaginary one counts as real, and any under 50 cm⁻¹ is raised to that. Estimated vibrations come from a rule of ours, which turns a gas's rigid motions into soft vibrations and is fitted to calculated ones, so their prefactors are only typical ones. On 919 calculated states, most of them outside that fit, it misses the free energy's thermal part by 12% on average (about 13-fold in a rate at 280 °C), and by far more with bulky ligands, so it's shifted to match a like calculated state where there is one. For a bulky precursor that is bonded or reacting on an insulator's layer, that shift instead comes from fits of ours to how tightly its structure is held, made on about 4,000 calculated states. With each face left out in turn, they miss those states' thermal part by 5% on average (about threefold in a rate at 250 °C). They're less sure in the most crowded states, and at a top that is no saddle. On a conductor's layer the same fits are used, and are less sure, since they were made on insulators. They're corrected there by half of their mean miss on the clean face, for that precursor or else for others. Every site is taken to cover 0.2 nm², to match the calculated one, to ignore its neighbours and to trap each molecule that strikes it while it's empty. Desorption follows from that by detailed balance. “At once” marks a constant over kT/h, about 10¹³ s⁻¹, where this theory fails and no spread is given. A reaction's rate is how fast an unreacted site is converted for good, if that were its only reaction. A product can fall back until its by-product leaves, or until a further step uses it up, which is assumed to take a second. Only the time that a site spends unreacted is counted, so a rate can exceed that step's. A layer's group that leaves as a molecule counts as lost only once it's in the gas. An H atom that splits off an arriving molecule on a metal is assumed not to return. The rate includes the wait for a molecule, so it can't exceed the collisions, and methods that all reach that limit may still differ on the barrier. Tunnelling, other conformers and a weakly bound molecule's free gliding are left out, so the spread isn't the whole error. These are single steps on an ideal face, and not rates of growth.", "celsius": [150, 250, 350], "pressures_Pa": {"precursor": 10, "inhibitor": 100, "co-reactant": 100}}, "surfaces": {"TiN(100)": {"is": "bare TiN(100)", "work_function_eV": {"r²SCAN+rVV10": 2.79}}, "Si₃N₄": {"is": "amorphous Si₃N₄ with 4.3 NH₂ and 4.3 NH per nm²", "note": "This is one patch of 1.2 nm² of one glass, whose sites differ from each other and from other patches'. Its top has tetrahedra that share an edge, which may be unusually reactive.", "slab's_band_edges_from_the_vacuum_eV": {"r²SCAN+rVV10": {"highest_filled": -4.53, "lowest_empty": -0.76}, "HSE06-D3(BJ)": {"highest_filled": -5.15, "lowest_empty": -0.75}}}}, "precursor_on_the_clean_surfaces": {"TiN(100)": {"cell": "1.16 nm², 104 atoms before the gas, 3×3 k-points and 540 eV", "whole_molecule": {"held_by": "2 bonds between its C and the face's Ti and 3 bonds between its O and the face's Ti", "shortest_distances_Å": {"its C to the face's Ti": 2.13, "its O to the face's Ti": 2.13}, "its_most_stretched_bond": "C–O, by 8%", "bader_charge_of_the_bound_molecule_e": -1.15, "binding_energy_eV": {"r²SCAN+rVV10": -1.53, "rev-vdW-DF2": -1.04, "optB88-vdW": -1.26, "spread": "0.49 eV (32%)"}, "vibrations": "calculated", "desorption": {"log10_prefactor_per_second_at_250_C": 19.3, "log10_rate_constant_per_second": {"r²SCAN+rVV10": [1.7, 5.1, 7.4], "rev-vdW-DF2": [7.6, 9.9, 11.4], "optB88-vdW": [5.0, 7.8, 9.6], "spread": [5.9, 4.8, 4.0]}}}, "fastest_reaction_by_r²SCAN+rVV10_at_250_C": {"equation": "Ru(tmm)(CO)₃ → Ru(tmm)(CO)₂* + CO*", "doubts": ["Some of these results are doubtful; see the notes after them."], "sort": "scission of its Ru–CO bond", "lengths_at_its_top_Å": {"Ru–C, parting": 2.74}, "bader_charge_of_the_gas's_atoms_at_its_end_e": -1.15, "reaction_energy_eV": {"r²SCAN+rVV10": -1.75, "rev-vdW-DF2": -1.32, "optB88-vdW": -1.57, "spread": "0.43 eV (25%)"}, "vibrations": "calculated", "log10_prefactor_per_second_at_250_C": 13.1, "notes_on_the_results": {"doubts": ["By r²SCAN+rVV10 at 250 °C its product mostly falls back, so its rate rests on the assumed further step, and would be higher if that is quicker, as when its parts move apart on the metal or one of them desorbs.", "Its reaction energy is that of a lower form of the product, to which no way was calculated."]}}, "other_reactions": [{"equation": "Ru(tmm)(CO)₃ → RuC₇H₆O₃*, with new covalent bonds", "r²SCAN+rVV10": {"reaction_energy_eV": -1.32}, "notes_on_the_results": {"doubts": ["At 250 °C its product mostly falls back."]}}, {"equation": "Ru(tmm)(CO)₃ → C₇H₅O₃Ru* + H*, by C–H scission, with the H going to the face's N", "r²SCAN+rVV10": {"reaction_energy_eV": 0.11}, "notes_on_the_results": {"doubts": ["At 250 °C its product mostly falls back."]}}]}, "Si₃N₄": {"cell": "1.16 nm², 105 atoms before the gas, 1×1 k-points and 540 eV", "whole_molecule": {"held_by": "no bond or hydrogen bond, going by distances", "shortest_distances_Å": {"its H to the face's N": 2.42}, "bader_charge_of_the_bound_molecule_e": -0.03, "binding_energy_eV": {"r²SCAN+rVV10": -0.68, "rev-vdW-DF2": -0.58, "optB88-vdW": -0.78, "HSE06-D3(BJ)": -0.76, "ωB97M-V": -0.72, "spread": "0.20 eV (29%)"}, "vibrations": "calculated", "desorption": {"log10_prefactor_per_second_at_250_C": 17.0, "log10_rate_constant_per_second": {"r²SCAN+rVV10": [10.3, 11.6, 12.4], "rev-vdW-DF2": [11.5, 12.6, "at once"], "optB88-vdW": [9.1, 10.6, 11.7], "HSE06-D3(BJ)": [9.3, 10.8, 11.8], "ωB97M-V": [9.8, 11.2, 12.1], "spread": [2.4, 2.0, null]}}}, "fastest_reaction_by_r²SCAN+rVV10_at_250_C": {"equation": "Ru(tmm)(CO)₃ → Ru(tmm)(CO)₂* + CO", "sort": "loss of its CO to the gas", "lengths_at_its_top_Å": {"Ru–C, parting": 2.59, "Ru–N, forming": 2.79}, "reaction_energy_with_the_by_product_in_the_gas_eV": {"r²SCAN+rVV10": 0.4, "rev-vdW-DF2": 0.5, "optB88-vdW": 0.27, "HSE06-D3(BJ)": 0.17, "ωB97M-V": 0.06, "spread": "0.44 eV (110%)"}, "desorption_barrier_of_the_by_product_eV": {"r²SCAN+rVV10": 0.23, "rev-vdW-DF2": 0.2, "optB88-vdW": 0.27, "HSE06-D3(BJ)": 0.23, "ωB97M-V": 0.22, "spread": "0.07 eV (30%)"}, "vibrations": "calculated", "log10_prefactor_per_second_at_250_C": 13.0}, "other_reactions": [{"equation": "N–H* + Ru(tmm)(CO)₃ → N–Ru(CO)₃(tmm·H)*", "doubts": ["Some of these results are doubtful; see the notes after them."], "r²SCAN+rVV10": {"reaction_energy_eV": -0.41}, "notes_on_the_results": {"doubts": ["At 250 °C its product mostly falls back.", "Its saddle is very loose, or another motion's.", "Its reaction energy is that of a lower form of the product, to which no way was calculated."]}}, {"equation": "Ru(tmm)(CO)₃ → RuC₇H₆O₃(NH₂)*, with what it took from the face in brackets", "r²SCAN+rVV10": {"reaction_energy_eV": -0.61}}]}}, "inhibitor_on_the_clean_surfaces": {"TiN(100)": {"cell": "1.16 nm², 104 atoms before the gas, 3×3 k-points and 540 eV", "whole_molecule": {"held_by": "1 bond between its Si and the face's N and 3 bonds between its O and the face's Ti", "shortest_distances_Å": {"its Si to the face's N": 1.77, "its O to the face's Ti": 2.15}, "its_most_stretched_bond": "Si–O, by 12%", "bader_charge_of_the_bound_molecule_e": 0.0, "binding_energy_eV": {"r²SCAN+rVV10": -2.17, "rev-vdW-DF2": -1.76, "optB88-vdW": -1.92, "spread": "0.41 eV (19%)"}, "vibrations": "calculated", "desorption": {"log10_prefactor_per_second_at_250_C": 21.5, "log10_rate_constant_per_second": {"r²SCAN+rVV10": [-3.1, 1.6, 4.8], "rev-vdW-DF2": [1.7, 5.5, 8.1], "optB88-vdW": [-0.1, 4.1, 6.9], "spread": [4.8, 3.9, 3.3]}}}, "fastest_reaction_by_r²SCAN+rVV10_at_250_C": {"equation": "Si(nBu)(OH)₃ → C₄H₁₁O₃Si* + H*, by O–H scission, with the H going to the face's N", "doubts": ["Some of these results are doubtful; see the notes after them."], "sort": "scission of its O–H bond at the face's N", "lengths_at_its_top_Å": {"O–H, parting": 1.16, "H–N, forming": 1.37}, "bader_charge_of_the_gas's_atoms_at_its_end_e": -0.38, "reaction_energy_eV": {"r²SCAN+rVV10": -2.06, "rev-vdW-DF2": -1.69, "optB88-vdW": -1.92, "spread": "0.37 eV (18%)"}, "vibrations": "calculated", "log10_prefactor_per_second_at_250_C": 14.3, "notes_on_the_results": {"doubts": ["By r²SCAN+rVV10 at 250 °C its H could return within a second, so its rate holds only if that H is carried off."]}}, "other_reactions": [{"equation": "Si(nBu)(OH)₃ → Si(nBu)(OH)₂* + OH*", "r²SCAN+rVV10": {"reaction_energy_eV": -1.64}, "notes_on_the_results": {"doubts": ["At 250 °C its product mostly falls back."]}}]}, "Si₃N₄": {"cell": "1.16 nm², 105 atoms before the gas, 1×1 k-points and 540 eV", "whole_molecule": {"held_by": "2 hydrogen bonds between its H and the face's N and 1 hydrogen bond between its O and the face's H", "shortest_distances_Å": {"its H to the face's N": 1.81, "its O to the face's H": 2.09}, "its_most_stretched_bond": "O–H, by 4%", "bader_charge_of_the_bound_molecule_e": -0.1, "binding_energy_eV": {"r²SCAN+rVV10": -1.44, "rev-vdW-DF2": -1.32, "optB88-vdW": -1.54, "HSE06-D3(BJ)": -1.54, "ωB97M-V": -1.42, "spread": "0.22 eV (15%)"}, "vibrations": "calculated", "desorption": {"log10_prefactor_per_second_at_250_C": 20.2, "log10_rate_constant_per_second": {"r²SCAN+rVV10": [4.1, 7.2, 9.3], "rev-vdW-DF2": [5.7, 8.4, 10.3], "optB88-vdW": [3.0, 6.3, 8.5], "HSE06-D3(BJ)": [3.0, 6.3, 8.5], "ωB97M-V": [4.5, 7.5, 9.5], "spread": [2.7, 2.1, 1.8]}}}, "fastest_reaction_by_r²SCAN+rVV10_at_250_C": {"equation": "Si(nBu)(OH)₃ → C₄H₁₁O₃Si* + H*, by O–H scission, opening one of the face's Si–N bonds", "doubts": ["Some of these results are doubtful; see the notes after them."], "sort": "scission of its O–H bond", "lengths_at_its_top_Å": {"O–H, parting": 2.13, "N–Si, parting": 1.9, "H–N, forming": 1.02, "O–Si, forming": 2.43}, "bader_charge_of_the_gas's_atoms_at_its_end_e": -0.56, "reaction_energy_eV": {"r²SCAN+rVV10": -2.11, "rev-vdW-DF2": -1.93, "optB88-vdW": -2.19, "HSE06-D3(BJ)": -2.11, "ωB97M-V": -2.06, "spread": "0.26 eV (12%)"}, "vibrations": "calculated", "log10_prefactor_per_second_at_250_C": 12.3, "notes_on_the_results": {"doubts": ["On its path the molecule comes near its periodic image, so the values include that contact.", "Its reaction energy is that of a lower form of the product, to which no way was calculated."]}}, "other_reactions": [{"equation": "NH₂* + Si(nBu)(OH)₃ → C₄H₁₁O₃Si* + NH₃"}, {"equation": "N–H* + Si(nBu)(OH)₃ → N–Si(nBu)(OH)₂* + H₂O"}]}}, "inhibitor_layers": {"TiN(100)": {"form": "a layer of SiC₄H₁₁O₃ from Si(nBu)(OH)₃, held by O–Ti bonds (Si(nBu)(OH)₃ → SiC₄H₁₁O₃* + ½ H₂)", "doubts": ["Some of these results are doubtful; see the notes after them."], "molecules_in_the_cell": 10, "molecules_per_nm2": 5.6, "height_Å": 8.9, "bonds_to_the_face": {"O–Ti": {"for_each_molecule": 2.0, "mean_Å": 2.04}}, "share_of_the_face_hidden_from_above": 1.0, "widest_opening_from_above_Å": 0.0, "widest_opening_with_one_missing_Å": 1.0, "energy_of_adding_the_first_eV": {"r²SCAN+rVV10": -2.64, "rev-vdW-DF2": -2.26, "optB88-vdW": -2.54, "spread": "0.38 eV (14%)"}, "loss_by_heat": {"equation": "2 SiC₄H₁₁O₃* → SiC₄H₁₂O₃* + C₄H₁₀ + SiO₃*", "doubts": ["Some of these results are doubtful; see the notes after them."], "reaction_energy_eV": {"r²SCAN+rVV10": 1.38, "rev-vdW-DF2": 1.27, "optB88-vdW": 1.21, "spread": "0.17 eV (12%)"}, "vibrations": "calculated and estimated", "log10_rate_of_crossing_its_top_per_molecule_per_second": {"r²SCAN+rVV10": [-7.1, -3.2, -0.5], "rev-vdW-DF2": [-5.9, -2.2, 0.3], "optB88-vdW": [-6.2, -2.5, 0.1], "spread": [1.2, 1.0, 0.8]}, "notes_on_the_results": {"doubts": ["By r²SCAN+rVV10 at 250 °C its product mostly falls back, so its rate of crossing is an upper limit on its decomposing by this path.", "Bonds other than its own changed too, and the energies include that.", "In 2 SiC₄H₁₁O₃* → SiC₄H₁₂O₃* + C₄H₁₀ + SiO₃* nothing was followed to the gas. Its products lie where the path ended, which may be far above their lowest places. So the molecule may decompose nearly as fast as it crosses that top."]}}, "loss_by_H₂": {"equation": "C₄H₁₁O₃Si* + H₂ → Si(nBu)(OH)₃ + H*", "doubts": ["Some of these results are doubtful; see the notes after them."], "reaction_energy_with_the_by_product_in_the_gas_eV": {"r²SCAN+rVV10": 3.18, "rev-vdW-DF2": 2.7, "optB88-vdW": 3.02, "spread": "0.48 eV (15%)"}, "vibrations": "calculated", "log10_rate_per_molecule_per_second": {"r²SCAN+rVV10": [-30.7, -24.0, -19.5], "rev-vdW-DF2": [-30.7, -24.0, -19.5], "optB88-vdW": [-31.1, -24.4, -19.8], "spread": [0.4, 0.4, 0.3]}, "notes_on_the_results": {"doubts": ["A stretch of its way has no located saddle, and a higher one may lie there."]}}, "notes_on_the_results": {"doubts": ["The program warned of the cell with 6 molecules (density in vacuum).", "The program warned of the cell with 7 molecules (density in vacuum).", "The program warned of the cell with 8 molecules (density in vacuum).", "The program warned of the cell with 9 molecules (density in vacuum).", "The program warned of the cell with 10 molecules (density in vacuum).", "The program warned of the layer with a hole (density in vacuum)."]}}, "Si₃N₄": {"form": "a layer of SiC₄H₁₁O₃ from Si(nBu)(OH)₃, held by O–Si bonds, in place of some of the face's NH₂ (Si(nBu)(OH)₃ + NH₂* → SiC₄H₁₁O₃* + NH₃)", "molecules_in_the_cell": 4, "molecules_per_nm2": 3.4, "height_Å": 6.3, "bonds_to_the_face": {"O–Si": {"for_each_molecule": 1.0, "mean_Å": 1.63}}, "hydrogen_bonds": {"the face's N–H to its O": {"for_each_molecule": 0.8, "mean_Å": 2.15}, "its O–H to the face's N": {"for_each_molecule": 0.8, "mean_Å": 1.95}}, "share_of_the_face_hidden_from_above": 0.95, "widest_opening_from_above_Å": 1.1, "widest_opening_with_one_missing_Å": 4.2, "face's_protons_left_in_the_cell": {"N–H": 7}, "energy_of_adding_the_first_eV": {"r²SCAN+rVV10": -1.64, "rev-vdW-DF2": -1.54, "optB88-vdW": -1.74, "HSE06-D3(BJ)": -1.75, "ωB97M-V": -1.65, "spread": "0.21 eV (13%)"}, "loss_by_heat": {"equation": "C₄H₁₁O₃Si* + H* → C₄H₁₀ + H₂O₃Si*", "reaction_energy_with_the_by_product_in_the_gas_eV": {"r²SCAN+rVV10": 0.07, "rev-vdW-DF2": 0.13, "optB88-vdW": 0.28, "HSE06-D3(BJ)": 0.12, "ωB97M-V": 0.04, "spread": "0.24 eV"}, "vibrations": "calculated", "log10_rate_per_molecule_per_second": {"r²SCAN+rVV10": [-22.6, -15.9, -11.4], "rev-vdW-DF2": [-22.8, -16.1, -11.5], "optB88-vdW": [-23.7, -16.9, -12.2], "HSE06-D3(BJ)": [-23.9, -17.0, -12.3], "ωB97M-V": [-24.6, -17.5, -12.7], "spread": [2.0, 1.6, 1.3]}}, "loss_by_H₂": {"equation": "C₄H₁₁O₃Si* + H₂ → Si(nBu)(OH)₃ + H*", "reaction_energy_with_the_by_product_in_the_gas_eV": {"r²SCAN+rVV10": 2.5, "rev-vdW-DF2": 2.35, "optB88-vdW": 2.67, "HSE06-D3(BJ)": 2.47, "ωB97M-V": 2.47, "spread": "0.32 eV (13%)"}, "vibrations": "calculated", "log10_rate_per_molecule_per_second": {"r²SCAN+rVV10": [-30.7, -24.2, -19.8], "rev-vdW-DF2": [-30.2, -23.7, -19.4], "optB88-vdW": [-31.1, -24.5, -20.1], "HSE06-D3(BJ)": [-30.7, -24.2, -19.8], "ωB97M-V": [-32.3, -25.5, -20.9], "spread": [2.1, 1.8, 1.5]}}}}, "precursor_on_a_full_layer": {"TiN(100)": {"cell": "1.78 nm², with 350 atoms in the slab and its layer, 2×2 k-points and a cutoff of 540 eV", "not_searched": ["The clean face's reaction Ru(tmm)(CO)₃ → C₇H₅O₃Ru* + H*, by C–H scission, with the H going to the face's N wasn't searched here.", "The clean face's reaction Ru(tmm)(CO)₃ → RuC₇H₆O₃*, with new covalent bonds wasn't searched here."], "whole_molecule": {"held_by": "no bond or hydrogen bond, going by distances", "shortest_distances_Å": {"its Ru to an inhibitor's H": 3.27}, "height_of_its_Ru_above_the_undisturbed_layer's_highest_heavy_atom_Å": 3.9, "bader_charge_of_the_bound_molecule_e": 0.0, "binding_energy_eV": {"r²SCAN+rVV10": -0.36, "rev-vdW-DF2": -0.32, "optB88-vdW": -0.49, "spread": "0.17 eV (47%)"}, "vibrations": "estimated", "desorption": {"log10_rate_constant_per_second": {"r²SCAN+rVV10": ["at once", "at once", "at once"], "rev-vdW-DF2": ["at once", "at once", "at once"], "optB88-vdW": ["at once", "at once", "at once"]}}}}, "Si₃N₄": {"cell": "1.16 nm², with 169 atoms in the slab and its layer, 1×1 k-points and a cutoff of 540 eV", "not_searched": ["The clean face's reaction Ru(tmm)(CO)₃ → RuC₇H₆O₃(NH₂)*, with what it took from the face in brackets wasn't searched here."], "whole_molecule": {"held_by": "no bond or hydrogen bond, going by distances", "shortest_distances_Å": {"its O to an inhibitor's H": 2.48}, "height_of_its_Ru_above_the_undisturbed_layer's_highest_heavy_atom_Å": 1.6, "bader_charge_of_the_bound_molecule_e": 0.0, "binding_energy_eV": {"r²SCAN+rVV10": -0.55, "rev-vdW-DF2": -0.47, "optB88-vdW": -0.72, "HSE06-D3(BJ)": -0.53, "ωB97M-V": -0.62, "spread": "0.25 eV (45%)"}, "vibrations": "estimated", "desorption": {"log10_rate_constant_per_second": {"r²SCAN+rVV10": [12.4, "at once", "at once"], "rev-vdW-DF2": ["at once", "at once", "at once"], "optB88-vdW": [10.2, 11.7, 12.6], "HSE06-D3(BJ)": [12.5, "at once", "at once"], "ωB97M-V": [11.5, 12.7, "at once"]}}}, "fastest_reaction_by_r²SCAN+rVV10_at_250_C": {"equation": "[C₄H₁₁O₃Si]* + Ru(tmm)(CO)₃ → [C₄H₁₁O₃Si]Ru(tmm)(CO)₂* + CO, where the inhibitor's group is in square brackets", "sort": "an attack at a lone pair of the inhibitor's O", "lengths_at_its_top_Å": {"Ru–C, parting": 2.59, "Ru–O, forming": 2.69}, "reaction_energy_with_the_by_product_in_the_gas_eV": {"r²SCAN+rVV10": 1.35, "rev-vdW-DF2": 1.52, "optB88-vdW": 1.15, "HSE06-D3(BJ)": 1.41, "ωB97M-V": 0.94, "spread": "0.58 eV (43%)"}, "desorption_barrier_of_the_by_product_eV": {"r²SCAN+rVV10": 0.11, "rev-vdW-DF2": 0.09, "optB88-vdW": 0.16, "HSE06-D3(BJ)": 0.07, "ωB97M-V": 0.05, "spread": "0.11 eV (100%)"}, "vibrations": "estimated", "log10_prefactor_per_second_at_250_C": 12.2}}}, "precursor_on_a_layer_with_one_molecule_missing": {"TiN(100)": {"cell": "1.78 nm², with 331 atoms in the slab and its layer, 2×2 k-points and a cutoff of 540 eV", "not_searched": ["The clean face's reaction Ru(tmm)(CO)₃ → C₇H₅O₃Ru* + H*, by C–H scission, with the H going to the face's N wasn't searched here.", "The clean face's reaction Ru(tmm)(CO)₃ → RuC₇H₆O₃*, with new covalent bonds wasn't searched here."], "whole_molecule": {"held_by": "no bond or hydrogen bond, going by distances", "shortest_distances_Å": {"its H to an inhibitor's H": 2.21}, "height_of_its_Ru_above_the_undisturbed_layer's_highest_heavy_atom_Å": 1.6, "bader_charge_of_the_bound_molecule_e": -0.01, "binding_energy_eV": {"r²SCAN+rVV10": -0.66, "rev-vdW-DF2": -0.55, "optB88-vdW": -0.85, "spread": "0.30 eV (45%)"}, "vibrations": "estimated", "desorption": {"log10_prefactor_per_second_at_250_C": 17.6, "log10_rate_constant_per_second": {"r²SCAN+rVV10": [11.0, 12.3, 13.1], "rev-vdW-DF2": [12.3, "at once", "at once"], "optB88-vdW": [8.8, 10.5, 11.6], "spread": [3.5, null, null]}}}}, "Si₃N₄": {"cell": "1.16 nm², with 153 atoms in the slab and its layer, 1×1 k-points and a cutoff of 540 eV", "not_searched": ["The clean face's reaction Ru(tmm)(CO)₃ → RuC₇H₆O₃(NH₂)*, with what it took from the face in brackets wasn't searched here."], "whole_molecule": {"held_by": "no bond or hydrogen bond, going by distances", "shortest_distances_Å": {"its O to the face's H": 2.37}, "height_of_its_Ru_above_the_undisturbed_layer's_highest_heavy_atom_Å": -1.9, "bader_charge_of_the_bound_molecule_e": -0.03, "binding_energy_eV": {"r²SCAN+rVV10": -0.73, "rev-vdW-DF2": -0.64, "optB88-vdW": -0.95, "HSE06-D3(BJ)": -0.7, "ωB97M-V": -0.8, "spread": "0.31 eV (42%)"}, "vibrations": "estimated", "desorption": {"log10_prefactor_per_second_at_250_C": 17.6, "log10_rate_constant_per_second": {"r²SCAN+rVV10": [10.2, 11.6, 12.6], "rev-vdW-DF2": [11.3, 12.5, "at once"], "optB88-vdW": [7.6, 9.5, 10.8], "HSE06-D3(BJ)": [10.5, 11.9, 12.8], "ωB97M-V": [9.4, 11.0, 12.0], "spread": [3.7, 3.0, null]}}}, "fastest_reaction_by_r²SCAN+rVV10_at_250_C": {"equation": "[C₄H₁₁O₃Si]* + Ru(tmm)(CO)₃ → [C₄H₁₁O₃Si]Ru(tmm)(CO)₂* + CO, where the inhibitor's group is in square brackets", "doubts": ["Its by-product was started where a simple model of dispersion holds it well, so it may bind more strongly elsewhere on the surface."], "sort": "an attack at a lone pair of the inhibitor's O", "lengths_at_its_top_Å": {"Ru–C, parting": 2.79, "Ru–O, forming": 2.73}, "reaction_energy_with_the_by_product_in_the_gas_eV": {"r²SCAN+rVV10": 0.89, "rev-vdW-DF2": 0.97, "optB88-vdW": 0.66, "HSE06-D3(BJ)": 0.91, "ωB97M-V": 0.61, "spread": "0.36 eV (40%)"}, "desorption_barrier_of_the_by_product_eV": {"r²SCAN+rVV10": 0.21, "rev-vdW-DF2": 0.15, "optB88-vdW": 0.25, "HSE06-D3(BJ)": 0.18, "ωB97M-V": 0.23, "spread": "0.10 eV (48%)"}, "vibrations": "estimated", "log10_prefactor_per_second_at_250_C": 13.1, "notes_on_the_results": {"doubts": ["The search met a form of the layer that lies 0.21 eV below the one that it was given, and its energies count from that."]}}, "other_reactions": [{"equation": "Ru(tmm)(CO)₃ → Ru(tmm)(CO)₂* + CO", "doubts": ["Its by-product was started where a simple model of dispersion holds it well, so it may bind more strongly elsewhere on the surface."], "r²SCAN+rVV10": {"reaction_energy_with_the_by_product_in_the_gas_eV": 1.1}, "notes_on_the_results": {"doubts": ["The search met a form of the layer that lies 0.21 eV below the one that it was given, and its energies count from that."]}}, {"equation": "N–H* + Ru(tmm)(CO)₃ → N–Ru(CO)₃(tmm·H)*", "r²SCAN+rVV10": {"reaction_energy_eV": 0.63}, "notes_on_the_results": {"doubts": ["At 250 °C its product mostly falls back.", "The search met a form of the layer that lies 0.21 eV below the one that it was given, and its energies count from that."]}}], "notes_on_the_results": {"doubts": ["The search met a form of the layer that lies 0.21 eV below the one that it was given, and its energies count from that."]}}}, "comparison": {"about": "These are calculated steps on ideal slabs, and no forecast of whether or where a film grows, even where the methods agree. A rule that we built on such steps called 22 of 50 published cases of selective deposition rightly (44%), where always saying “no selectivity” gets 25. What follows comes from the same states as the rates above. The precursor's uptake is how often an empty site gains it for at least a second. Where the bound molecule stays that long, every collision is assumed to count, less any that a calculated saddle before that state turns back. Otherwise it's the collisions times the chance of its likeliest reaction that leaves its central atom there. It has a range where a product can fall back or carry that atom off, or where the whole molecule, if it ignored its neighbours, would fill most sites but leaves within a second, as the further step that uses that state up takes a second or no time. Where r²SCAN+rVV10 has a by-product leave within that second, its calculated exit is the further step, and gives no range. By our own criterion the inhibitor stays where a lone molecule takes the layer's form within 100 s at 100 Pa, and then can't return to the gas within a second. A form that loses an H to a metal, or an acidic one to a bare metallic nitride's N or a metal's adsorbed O (whose hop to the metal is assumed), stays instead unless it's over 0.2 eV uphill in free energy, with that H adsorbed or gone as H₂ at 0.1 Pa, and always where we lack the H's energy. The layer is then taken to be complete, unless heat removes one of its molecules, or takes one over the top of a scission on a metal (other than a β hydrogen's), within a second, which may only thin it, and the precursor then has no rate. Nor has it where a form that wouldn't last crosses such a top, or loses one of two fragments other than H, sooner than it returns to the gas. Otherwise, where no form stays the surface is taken to be clean, though a few molecules may still break there, and where only another form does, whose layer wasn't calculated, the precursor has no rate. A layer is full by our own cut-off on what a further molecule gains, and a missing molecule's site is as it was before the inhibitor came. Further bonds, cross-links and reactions of a molecule's leftover ligands are left out, and only a few sorts of loss were searched. A form that has given off a by-product is assumed not to return, though on a hydroxylated oxide it might, by taking a neighbouring OH's proton.", "the_inhibitor's_fate": {"TiN(100)": {"r²SCAN+rVV10": ["stays", "stays", "stays"], "rev-vdW-DF2": ["stays", "stays", "thins or decomposes"], "optB88-vdW": ["stays", "stays", "thins or decomposes"]}, "Si₃N₄": {"r²SCAN+rVV10": ["stays", "stays", "stays"], "rev-vdW-DF2": ["stays", "stays", "stays"], "optB88-vdW": ["stays", "stays", "stays"], "HSE06-D3(BJ)": ["stays", "stays", "stays"], "ωB97M-V": ["stays", "stays", "stays"]}}, "log10_of_the_precursor's_uptake_on_TiN(100)_over_that_on_Si₃N₄": {"without the inhibitor": {"r²SCAN+rVV10": ["9.8 to 14.6", "7.6 to 13.8", "4.3 to 12.1"], "rev-vdW-DF2": ["6.8 to 14.6", "3.6 to 12.0", "0.9 to 9.7"], "optB88-vdW": ["6.6 to 12.8", "3.6 to 11.2", "0.9 to 9.0"], "spread": [3.2, 4.0, 3.4]}}, "at_250_C": {"the inhibitor": "By r²SCAN+rVV10, on TiN(100) the inhibitor stays, and on Si₃N₄ it stays. On TiN(100) the layer's form lasts only if the H that it loses is carried off. On TiN(100) each of its molecules keeps a reactive group on its Si, whose further reactions are left out. On Si₃N₄ one more molecule would still lower the free energy, by about 0.7 eV, so a real layer may be denser, and may block better. On Si₃N₄ each of its molecules keeps a reactive group on its Si, whose further reactions are left out.", "without the inhibitor": "By r²SCAN+rVV10, on TiN(100) the precursor is taken up by reacting (Ru(tmm)(CO)₃ → Ru(tmm)(CO)₂* + CO*), at about 10^3 s⁻¹, or at about 10^4 s⁻¹ if the product of another path (Ru(tmm)(CO)₃ → RuC₇H₆O₃*, with new covalent bonds), which can fall back, is used up at once. On Si₃N₄ the precursor is taken up by reacting (Ru(tmm)(CO)₃ → Ru(tmm)(CO)₂* + CO), at about 10^-10 s⁻¹, or at about 10^-5 s⁻¹ if the product of another path (N–H* + Ru(tmm)(CO)₃ → N–Ru(CO)₃(tmm·H)*), which can fall back, is used up at once. Its calculated uptake is at least tenfold faster on TiN(100) by all 3 methods."}}, "run_times": {"about": "Measured hours of all the calculations that this pair draws on, most of which other records share. A card is a GPU.", "programs": ["dft", "dft", "PET-MAD-S 1.6.0", "simple-dftd3 1.7"], "r²SCAN+rVV10": {"core_hours": 2456.68}, "rev-vdW-DF2": {"core_hours": 191.73}, "optB88-vdW": {"core_hours": 238.39}, "HSE06-D3(BJ)": {"core_hours": 57.32, "card_hours": 0.08}, "ωB97M-V": {"core_hours": 337.42, "card_hours": 0.12}, "searches, and other runs": {"core_hours": 1536.92, "card_hours": 0.34}}}